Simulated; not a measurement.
{"material": "amorphous Al₀.₉Mg₀.₁O₁.₄₅ on InP", "family": "amorphous insulators on silicon, germanium and other cubic channels", "design": {"channel": "InP", "host": "Al", "guest": "Mg", "share": 0.1, "nitrogen": 0}, "what": "one cell of amorphous Al₀.₉Mg₀.₁O₁.₄₅", "formula": "Al46Mg5O74", "method": "Quenched from the melt with the learned potential PET-MAD, which also gave the vibrations, and relaxed with its cell in r²SCAN (our DFT code). The gap with vibrations is from one snapshot, so its difference from the gap at rest is noisy. A gap is at Γ. It passes over one filled level for every 20 anions, and up to as many empty ones that are spread over fewer than ten atoms. Our DFT code is version 0.2.0, and VASP is version 6.6.1, in our patched build r10. PET-MAD gives forces in two ways, as the gradient of its energy and by a quicker direct prediction, which needn't agree with it. This cell was quenched with the gradient, and the glasses in the method's own check against measurements with the direct forces. The optical permittivity is from r²SCAN in VASP.", "check_against_measurements": {"summary": "This method failed its check, against internal photoemission from one group on 12 channels and photoemission from seven groups on silicon. Between channels, a change in the insulator's conduction edge over the channel's valence edge was 0.68 eV off (root mean square), where 0.5 was allowed and predicting no change gives 0.70. A change of insulator was 0.69 eV off for electrons, against 0.64, and 0.87 for holes, against 0.92. Without silica, both were about twice as far off as predicting no change. Against internal photoemission, the conduction edges of insulators other than silica lay 0.5 eV too low on silicon, on average, and 0.5 eV too high on germanium. Barriers for holes were 0.7 eV too high on average, and Al₂O₃'s and HfO₂'s on silicon 0.9 to 2.3 eV too high. Nine of the alloy channels weren't compared, SiGe among them. The channel's gap, which the barrier for electrons subtracts, is unchecked, as are the density, the permittivity and the bonds.", "properties": {}}, "caveats": ["By our own rule, a cell is partly crystallised if its cations' strongest Bragg peak is over half a perfect crystal's. Glassy ones have 0.15 to 0.4 of it, and some lie between.", "The hybrid's gaps of these glasses can miss those of real films by about 2 eV either way. Silica's is 9.9 eV against a measured 8.9 (Afanas'ev and Stesmans, 2000)."], "quench_ps": 14.7, "partly_crystallised": false, "density_g_cm3": 2.973, "optical_permittivity_zz": 2.697, "gap_ev": {"r2scan": 4.445, "hse06": 5.512, "dielectric_dependent_pbe0": 7.475, "dielectric_dependent_pbe0_with_vibrations": 7.242}, "cations": {"Al": {"anions_around": 4.348, "median_bond_angstrom": 1.783}, "Mg": {"anions_around": 4.6, "median_bond_angstrom": 2.059}}, "largest_force_left_ev_angstrom": 0.025, "structure_from_learned_potential": {"lattice_angstrom": [[11.242, 0.0, 0.0], [0.0, 11.242, 0.0], [0.0, 0.0, 11.242]], "sites_fractional": [["O", 0.444, 0.0495, 0.3318], ["O", 0.1803, 0.9328, 0.128], ["O", 0.9929, 0.0395, 0.9898], ["O", 0.3286, 0.3425, 0.1811], ["Al", 0.3391, 0.1273, 0.8783], ["Al", 0.965, 0.042, 0.3467], ["Al", 0.9147, 0.7764, 0.3308], ["Al", 0.7899, 0.7353, 0.0842], ["O", 0.9714, 0.5234, 0.1525], ["O", 0.9688, 0.5164, 0.6732], ["Al", 0.0116, 0.1882, 0.6479], ["Al", 0.4465, 0.961, 0.655], ["Al", 0.573, 0.8908, 0.0885], ["O", 0.8513, 0.8788, 0.066], ["O", 0.8109, 0.9668, 0.8203], ["O", 0.0688, 0.1713, 0.8003], ["O", 0.6975, 0.3027, 0.4786], ["Al", 0.5993, 0.7568, 0.7613], ["Al", 0.0733, 0.7086, 0.6072], ["Al", 0.8767, 0.5507, 0.2798], ["O", 0.2757, 0.471, 0.3491], ["Al", 0.9254, 0.4617, 0.0029], ["Al", 0.571, 0.5806, 0.2914], ["Al", 0.8051, 0.997, 0.9712], ["O", 0.4769, 0.8685, 0.4923], ["Al", 0.2467, 0.3145, 0.3185], ["Al", 0.7559, 0.5671, 0.8695], ["Al", 0.3255, 0.5067, 0.2003], ["O", 0.5993, 0.9279, 0.2395], ["O", 0.6906, 0.0708, 0.4101], ["O", 0.8615, 0.2265, 0.6575], ["O", 0.0571, 0.898, 0.8033], ["O", 0.2387, 0.23, 0.9622], ["Al", 0.3564, 0.7236, 0.7998], ["O", 0.4754, 0.5483, 0.1715], ["Mg", 0.7024, 0.3338, 0.1723], ["O", 0.9175, 0.4277, 0.3891], ["O", 0.0317, 0.0374, 0.6075], ["Al", 0.3345, 0.417, 0.7833], ["Mg", 0.9231, 0.9248, 0.6906], ["O", 0.5933, 0.9062, 0.708], ["O", 0.9578, 0.0589, 0.1937], ["O", 0.3142, 0.2393, 0.4439], ["Al", 0.5018, 0.2016, 0.7131], ["Al", 0.0101, 0.9151, 0.1047], ["Al", 0.0739, 0.5263, 0.7825], ["Al", 0.2594, 0.2881, 0.5896], ["O", 0.1051, 0.2745, 0.2897], ["Al", 0.6141, 0.1606, 0.0218], ["O", 0.7798, 0.0179, 0.5984], ["O", 0.1724, 0.4055, 0.8038], ["O", 0.3001, 0.0103, 0.5503], ["O", 0.224, 0.5927, 0.1285], ["O", 0.1102, 0.2781, 0.5755], ["O", 0.7073, 0.7836, 0.5012], ["O", 0.8199, 0.699, 0.2318], ["O", 0.3641, 0.6558, 0.5068], ["O", 0.6405, 0.0015, 0.0006], ["Al", 0.2882, 0.8949, 0.0206], ["O", 0.8773, 0.9156, 0.3916], ["Al", 0.7034, 0.4506, 0.4511], ["Al", 0.5956, 0.0767, 0.2887], ["Al", 0.114, 0.2902, 0.8951], ["O", 0.2438, 0.008, 0.9135], ["O", 0.7478, 0.6905, 0.7673], ["O", 0.6376, 0.7516, 0.0673], ["O", 0.9978, 0.3084, 0.9983], ["Al", 0.7418, 0.9346, 0.4704], ["O", 0.4928, 0.7512, 0.8728], ["O", 0.1596, 0.8215, 0.5405], ["O", 0.4364, 0.0611, 0.7795], ["O", 0.3967, 0.4067, 0.9393], ["O", 0.789, 0.546, 0.5419], ["O", 0.6475, 0.1656, 0.7746], ["Al", 0.5518, 0.7214, 0.4892], ["O", 0.1258, 0.674, 0.754], ["O", 0.5329, 0.7267, 0.3291], ["O", 0.4499, 0.1697, 0.9916], ["Al", 0.9558, 0.5212, 0.5154], ["Al", 0.0829, 0.6172, 0.0778], ["O", 0.9261, 0.7639, 0.6151], ["O", 0.9401, 0.6421, 0.4009], ["Al", 0.7861, 0.6879, 0.6083], ["O", 0.0475, 0.542, 0.9378], ["O", 0.9121, 0.1714, 0.4184], ["O", 0.5162, 0.3671, 0.7437], ["O", 0.2617, 0.7741, 0.9186], ["Mg", 0.5141, 0.6447, 0.0133], ["Al", 0.1755, 0.8923, 0.2789], ["Al", 0.1483, 0.9784, 0.5299], ["O", 0.3636, 0.5715, 0.7668], ["Al", 0.0923, 0.0317, 0.8714], ["Al", 0.6952, 0.0215, 0.7335], ["Al", 0.9577, 0.2924, 0.3225], ["Al", 0.1099, 0.773, 0.8755], ["O", 0.1167, 0.5807, 0.5218], ["O", 0.7971, 0.1568, 0.9906], ["O", 0.3308, 0.2484, 0.7316], ["Al", 0.3215, 0.8084, 0.5176], ["Al", 0.4608, 0.8772, 0.3169], ["O", 0.8688, 0.2868, 0.1909], ["O", 0.5003, 0.1171, 0.5776], ["Al", 0.3934, 0.1059, 0.4647], ["O", 0.6317, 0.3197, 0.9985], ["O", 0.3563, 0.8277, 0.6807], ["O", 0.5642, 0.5318, 0.4461], ["Mg", 0.4704, 0.5282, 0.6202], ["O", 0.1165, 0.0037, 0.378], ["Al", 0.9292, 0.1804, 0.0837], ["Al", 0.2619, 0.5402, 0.4886], ["O", 0.4189, 0.8752, 0.1], ["O", 0.7132, 0.4896, 0.2806], ["O", 0.0488, 0.7634, 0.0201], ["Al", 0.7812, 0.1777, 0.5179], ["O", 0.6168, 0.1832, 0.1815], ["O", 0.3049, 0.8412, 0.3475], ["Al", 0.3594, 0.2912, 0.0393], ["Al", 0.5502, 0.4032, 0.8966], ["Mg", 0.7929, 0.2614, 0.8222], ["O", 0.8292, 0.4264, 0.8755], ["O", 0.5674, 0.6685, 0.6368], ["O", 0.8278, 0.6097, 0.0003], ["O", 0.0363, 0.8221, 0.2462], ["O", 0.3181, 0.433, 0.5937], ["O", 0.6069, 0.5442, 0.9039]]}, "structure_after_r2scan": {"lattice_angstrom": [[11.573, 0.176, -0.093], [0.176, 11.191, 0.151], [-0.093, 0.151, 10.987]], "sites_fractional": [["O", 0.4397, 0.0563, 0.3236], ["O", 0.181, 0.9257, 0.1249], ["O", 0.0049, 0.0377, 0.986], ["O", 0.3269, 0.345, 0.1827], ["Al", 0.3415, 0.1313, 0.8735], ["Al", 0.968, 0.0428, 0.3466], ["Al", 0.9198, 0.777, 0.3298], ["Al", 0.7894, 0.7368, 0.0832], ["O", 0.9704, 0.5232, 0.1621], ["O", 0.9568, 0.5221, 0.6812], ["Al", 0.0158, 0.1926, 0.6465], ["Al", 0.4467, 0.9634, 0.6534], ["Al", 0.5735, 0.8927, 0.0918], ["O", 0.8541, 0.8785, 0.0672], ["O", 0.8072, 0.9545, 0.8231], ["O", 0.082, 0.174, 0.797], ["O", 0.703, 0.3002, 0.4824], ["Al", 0.5989, 0.7513, 0.7569], ["Al", 0.0749, 0.7121, 0.607], ["Al", 0.8712, 0.5533, 0.2856], ["O", 0.2621, 0.4728, 0.3476], ["Al", 0.9257, 0.4483, 0.0157], ["Al", 0.5628, 0.5765, 0.3], ["Al", 0.7968, 0.9959, 0.9726], ["O", 0.4716, 0.8757, 0.4896], ["Al", 0.2364, 0.3183, 0.3142], ["Al", 0.7547, 0.5589, 0.8744], ["Al", 0.3222, 0.5089, 0.2001], ["O", 0.5969, 0.9299, 0.2447], ["O", 0.693, 0.0722, 0.4105], ["O", 0.8688, 0.2252, 0.6605], ["O", 0.0706, 0.9024, 0.8003], ["O", 0.2426, 0.2298, 0.9658], ["Al", 0.3625, 0.7243, 0.8016], ["O", 0.4681, 0.5528, 0.1755], ["Mg", 0.7045, 0.3323, 0.1673], ["O", 0.9192, 0.4265, 0.3915], ["O", 0.0336, 0.0418, 0.6037], ["Al", 0.3293, 0.4215, 0.7769], ["Mg", 0.9289, 0.9299, 0.6971], ["O", 0.5948, 0.9042, 0.7021], ["O", 0.9585, 0.0571, 0.1908], ["O", 0.3044, 0.2416, 0.4429], ["Al", 0.5057, 0.1988, 0.7082], ["Al", 0.012, 0.911, 0.0989], ["Al", 0.0665, 0.5283, 0.7885], ["Al", 0.2533, 0.287, 0.5913], ["O", 0.101, 0.2753, 0.2817], ["Al", 0.6025, 0.1611, 0.0253], ["O", 0.79, 0.0184, 0.5998], ["O", 0.1721, 0.4115, 0.8052], ["O", 0.2961, 0.0155, 0.55], ["O", 0.2178, 0.5902, 0.1226], ["O", 0.1068, 0.2874, 0.5727], ["O", 0.7172, 0.7914, 0.508], ["O", 0.8225, 0.7041, 0.2346], ["O", 0.346, 0.6507, 0.5057], ["O", 0.6394, 0.0051, 0.0036], ["Al", 0.2933, 0.8941, 0.0244], ["O", 0.8843, 0.9168, 0.3907], ["Al", 0.6983, 0.4488, 0.4566], ["Al", 0.5908, 0.0786, 0.2945], ["Al", 0.1199, 0.2909, 0.8955], ["O", 0.2542, 0.0093, 0.9121], ["O", 0.7438, 0.6826, 0.7643], ["O", 0.6397, 0.7549, 0.068], ["O", 0.0062, 0.301, 0.9978], ["Al", 0.7549, 0.9388, 0.4688], ["O", 0.4966, 0.7509, 0.8725], ["O", 0.1631, 0.8215, 0.5415], ["O", 0.4434, 0.0611, 0.7817], ["O", 0.397, 0.4061, 0.9366], ["O", 0.7845, 0.5468, 0.5393], ["O", 0.6515, 0.1605, 0.7624], ["Al", 0.5698, 0.75, 0.4911], ["O", 0.1234, 0.6713, 0.7588], ["O", 0.5358, 0.7267, 0.3356], ["O", 0.4477, 0.1682, 0.9955], ["Al", 0.9556, 0.5164, 0.5199], ["Al", 0.0758, 0.6121, 0.0806], ["O", 0.9313, 0.7692, 0.6209], ["O", 0.9369, 0.6431, 0.4097], ["Al", 0.8028, 0.6844, 0.6123], ["O", 0.0372, 0.534, 0.9444], ["O", 0.9117, 0.1734, 0.4124], ["O", 0.5109, 0.3613, 0.7373], ["O", 0.2687, 0.7741, 0.9214], ["Mg", 0.5238, 0.6426, 0.0163], ["Al", 0.1732, 0.8893, 0.2798], ["Al", 0.1504, 0.9798, 0.532], ["O", 0.3666, 0.5742, 0.7644], ["Al", 0.1051, 0.0332, 0.8715], ["Al", 0.6968, 0.0141, 0.7288], ["Al", 0.958, 0.2964, 0.315], ["Al", 0.12, 0.7736, 0.8768], ["O", 0.109, 0.5763, 0.5304], ["O", 0.8054, 0.1523, 0.9857], ["O", 0.3265, 0.2461, 0.7358], ["Al", 0.3231, 0.8051, 0.5168], ["Al", 0.453, 0.8816, 0.3046], ["O", 0.871, 0.2961, 0.1766], ["O", 0.4924, 0.1167, 0.5712], ["Al", 0.3851, 0.1073, 0.4586], ["O", 0.6294, 0.3126, 0.9878], ["O", 0.3597, 0.8307, 0.6801], ["O", 0.5542, 0.508, 0.4463], ["Mg", 0.4613, 0.5358, 0.604], ["O", 0.1159, 0.0027, 0.3757], ["Al", 0.9356, 0.175, 0.075], ["Al", 0.249, 0.5392, 0.4895], ["O", 0.4221, 0.8779, 0.1133], ["O", 0.711, 0.4952, 0.2834], ["O", 0.049, 0.761, 0.0163], ["Al", 0.7898, 0.1774, 0.5204], ["O", 0.6166, 0.1865, 0.1847], ["O", 0.3054, 0.8441, 0.3457], ["Al", 0.3587, 0.2917, 0.0404], ["Al", 0.5441, 0.4035, 0.8888], ["Mg", 0.7894, 0.2576, 0.8232], ["O", 0.8275, 0.4179, 0.8872], ["O", 0.5578, 0.6724, 0.6287], ["O", 0.8216, 0.6069, 0.0058], ["O", 0.0401, 0.8183, 0.2474], ["O", 0.3103, 0.4311, 0.5977], ["O", 0.6078, 0.5396, 0.9029]]}, "run_times": ["r²SCAN and HSE06 on the channel's crystal in our DFT code (8 atoms): 28 s on 16 vCPUs (AMD EPYC).", "melt and quench of the insulator on the channel with PET-MAD, 10 runs (274 atoms): 1,284 to 1,619 s each on 16 vCPUs (AMD EPYC).", "r²SCAN relaxation of the stack in our DFT code, 10 runs (274 atoms): 150 to 341 s each on 16 vCPUs (AMD EPYC, Intel Xeon).", "melt, quench and vibrations of the glass with PET-MAD, on its energy's gradient, 6 runs (125 atoms): 2,507 to 2,859 s each on 4 vCPUs (Intel Xeon).", "r²SCAN relaxation of the glass in our DFT code, 6 runs (125 atoms): 58 to 301 s each on 16 vCPUs (AMD EPYC, Intel Xeon).", "levels of the glass in our DFT code, once with HSE06 and twice with dielectric-dependent PBE0, 6 runs (125 atoms): 125 to 426 s each on 16 vCPUs (AMD EPYC, Intel Xeon)."]}